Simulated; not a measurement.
{"formula": "Y2Mn2Zn15", "space_group": "R-3m", "property": "magnetic ground state among collinear orders", "method": {"name": "r²SCAN", "program": "dft", "known_error": "On metals of V to Ni other than oxides and halides in our tests, it told rightly whether a magnet has a net moment or is an antiferromagnet in 82 of 96, made strong magnets' net moments 14% too large on average, and gave moments to 13 of 22 that have no magnetic order. Its competing phases and elements may have used any of our builds. Put on one zero, their energies agreed within 0.13 meV per atom in nine of ten, but about one magnetic run in fifty ended in another state."}, "notes": ["The moments are spins alone, and a site's is that within a sphere whose radius is about 0.4 of its atom's shortest bond.", "Plain r²SCAN's moments in the antiferromagnetic metals that we tested were about right where the measured ones are large, but 1 to 2 μB too high where those are about 2 μB or less. Plain r²SCAN also gives moments, small or large, to many metals that have no magnetic order."], "caution": "Some of these results are doubtful; see the notes after them.", "structure": {"cell": {"a": 8.878, "c": 13.024}, "sites": [["Y", "6c", 0, 0, 0.3395], ["Mn", "6c", 0, 0, 0.0971], ["Zn", "9d", 0.5, 0, 0.5], ["Zn", "18f", 0.2911, 0, 0], ["Zn", "18h", 0.1641, 0.8359, 0.4843]], "relaxed_in": "r²SCAN", "starting_structure": "a calculated one from the Alexandria database"}, "values": {"magnetic_order": "antiferromagnetic", "kind_of_order_is_decided_in_this_method": true, "net_moment_μB_per_formula_unit": 0.0, "site_moments_μB": {"Y": [0.06, -0.06], "Mn": [3.79, -3.79]}, "list_of_orders": [{"order": "the ground state's order (spins opposed in all of the Mn–Mn pairs at 2.67 Å and none at 5.40 Å)", "energy_meV_per_magnetic_atom": -69}, {"order": "spins opposed in all of the Mn–Mn pairs at 2.67 Å and 2/3 at 5.40 Å", "energy_meV_per_magnetic_atom": -69}, {"order": "spins opposed in all of the Mn–Mn pairs at 2.67 Å and all at 5.40 Å", "energy_meV_per_magnetic_atom": -64}, {"order": "spins opposed in all of the Mn–Mn pairs at 2.67 Å and 1/3 at 5.40 Å", "energy_meV_per_magnetic_atom": -41}, {"order": "parallel spins", "energy_meV_per_magnetic_atom": 0}]}, "ground_state": {"method": "r²SCAN", "program": "dft", "energy_above_hull_meV_per_atom": 12}, "notes_on_the_results": {"notes": ["By their coarse meshes of k-points, the list's energies can be several meV off.", "Spins are opposed in all of the Mn–Mn pairs at 2.53 Å. The spins form (001) layers 1.8 to 2.5 Å apart, two up and two down.", "This is the lowest state found from eight collinear starts. The list's distances and energies, per Mn, are from rougher runs with fewer k-points, on the structure relaxed from parallel spins. With the two compared states relaxed and with the full k-points, this state lies 96 meV per Mn below parallel spins. The list leaves out further states, from −34 up."]}}